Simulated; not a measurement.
{"formula": "MnIrTe4", "space_group": "P2/m", "property": "Bader charges", "method": {"name": "r²SCAN+rVV10, with Bader's analysis of the density", "program": "our DFT code", "known_error": "In our tests on over 100 crystals, our DFT code's and VASP's mean charges of an element differed by 0.01 e in the median, and by about 0.3 e at most, in perchlorates, where our DFT code's match a calculation with all the electrons."}, "notes": ["Sites are numbered by element in the order of the structure's list, and are given only where an element's atoms differ by 0.05 e or more.", "A Bader charge is not an oxidation state: in a salt it's usually smaller, and in an alloy it also counts how the atoms share the space.", "Our own script averages the atoms' charges, and gives any maximum of the density on a bond between two like atoms of a non-metal or metalloid to those atoms.", "Electrons between the atoms, as in an electride, count as an atom's unless the density has a maximum there.", "The values leave out spin–orbit coupling.", "The remaining notes are on the crystal's structure and ground state.", "r²SCAN+rVV10 can give a metal moments that are too large, or that the real one lacks, and can choose the wrong order."], "values": {"mean_charges_e": {"Mn": 0.82, "Ir": -0.36, "Te": -0.11}, "charges_of_unlike_sites_e": {"Te1": 0.0, "Te2": -0.23}, "mean_basin_volumes_Å3": {"Mn": 12.8, "Ir": 20.1, "Te": 29.8}}, "structure": {"cell": {"a": 5.558, "b": 3.984, "c": 6.875, "beta": 90.74}, "sites": [["Mn", "1a", 0, 0, 0], ["Ir", "1f", 0, 0.5, 0.5], ["Te", "2m", 0.2536, 0, 0.3483], ["Te", "2n", 0.2519, 0.5, 0.8306]], "relaxed_in": "r²SCAN+rVV10", "starting_structure": "a calculated one from the Alexandria database"}, "ground_state": {"method": "r²SCAN+rVV10", "program": "our DFT code", "energy_above_hull_meV_per_atom": 40, "magnetic_order": "antiferromagnetic"}, "run_times": {"this_property": ["Our DFT code, r²SCAN+rVV10 single point with Bader charges (12 atoms, 294 k-points, spin-polarised): 54 s on 16 vCPUs (AMD EPYC)."]}}